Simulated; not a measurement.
{"formula": "CdMn3I8", "space_group": "R-3m", "property": "a calculation that gave no result", "of": {"calculation": "magnetocrystalline anisotropy", "settings": {"functional": "r2SCAN", "self-consistent": false}}, "method": {"name": "magnetocrystalline anisotropy, for the crystal as relaxed in r²SCAN+U+rVV10 (U = 1.7 eV on Mn)", "program": "dft"}, "notes": ["The remaining notes are on the crystal's structure and ground state.", "In our tests on five chlorides and bromides, the gap in r²SCAN with a U was up to 1.5 eV too narrow.", "With spin–orbit coupling a gap in r²SCAN+U+rVV10 is usually too narrow, so it needn't be nearer the real one than the gap without.", "r²SCAN+U+rVV10 can choose the wrong magnetic order, or give one to a crystal that really has none."], "caution": "The crystal's structure or ground state is in some doubt; see the notes after the results.", "structure": {"cell": {"a": 8.344, "c": 20.62}, "sites": [["Cd", "3a", 0, 0, 0], ["Mn", "9e", 0.5, 0, 0], ["I", "6c", 0, 0, 0.2526], ["I", "18h", 0.1635, 0.8365, 0.5849]], "relaxed_in": "r²SCAN+U+rVV10 (U = 1.7 eV on Mn)", "starting_structure": "a calculated one from the Alexandria database"}, "ground_state": {"method": "r²SCAN+U+rVV10", "program": "dft", "energy_above_hull_meV_per_atom": 2, "magnetic_order": "antiferromagnetic"}, "notes_on_the_results": {"notes": ["The anisotropy is not settled, since the spins' response to spin–orbit coupling comes out unstable. An unstable response may be the method's fault, or the calculated collinear order may be no minimum.", "The remaining notes are on the crystal's structure and ground state.", "The crystal's relaxation began in space group C2/m with 12 atoms in the primitive cell, and ended within 0.03 Å of the higher symmetry of space group R-3m.", "The ground state's band edges weren't searched for again with spin–orbit coupling, so its gap with that may be too wide."]}, "run_times": {"this_calculation": ["r²SCAN single point with force-theorem magnetic anisotropy, stopped by an error, 3 runs (24 atoms, 15 k-points, spin-polarised): 2.1 to 4.0 min each on 16 vCPUs (Intel Xeon), summing to 8.5 min."]}}